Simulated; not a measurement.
{"formula": "SrLaAuTe2Se", "space_group": "Cmcm", "property": "orbital make-up of the electronic states", "method": {"name": "r²SCAN+rVV10, with Löwdin's projections of the states", "program": "our DFT code", "known_error": "In our tests on 61 crystals, our DFT code and VASP agreed within 0.05 eV on a centre and 1 point on a share nine times in ten, but another choice of orbitals often changes a share by 10 to 60% of itself, and typically moves a centre by 0.1 eV, or by 0.3 for an early metal's d and 0.7 for a metal's p."}, "notes": ["Our DFT code projects the states on free atoms' orbitals, made orthogonal by Löwdin's method, and our own script averages over energy, so counts and shares are approximate.", "A shell's centre is the mean energy of the middle 80% of its filled states, over all its element's atoms, and its marks are the means around their 10% and 90% points. Its count includes its share of the bonds, so a formally empty shell has one too.", "Energies are from the valence-band top, and states are counted down to −12 eV, or −17 for La 5d, Te 5s, Te 5p and Se 4p. A shell may have gaps between its marks, so its centre is a mean and needn't be a level. Weight in a distant band can pull a mark far out, and the centre too.", "The shares of the highest filled and the lowest empty state are means over any states that are degenerate with them. Those within 0.3 eV can differ, since a flatter band nearby can outweigh that state.", "The rest of the states lies in shells that aren't named, such as most elements' outer s, or in no orbital, as between the atoms. At the lowest empty state it is so large that the named shells are a poor description. Most metals' empty p shells aren't projected on, so their neighbours' counts and shares take in part of that weight.", "The empty d shell of Sr is projected on for the shares, and not for the counts.", "The d shells of Sr and La are wide enough to take in part of the neighbours' states, so their weight in the filled states can be too high.", "The f shell of La is empty in the free atom, so its count is mixed in from other states, and its weight in the filled states depends much on the projection.", "r²SCAN puts the empty f levels of La too low, so their share of the lowest empty states can be too high.", "These states are calculated without spin–orbit coupling, which would split Au 5d, Se 4p and Te 5p.", "The remaining notes are on the crystal's structure and ground state.", "Without spin–orbit coupling, a narrow gap in r²SCAN+rVV10 of a compound of Sb, Te, Hg or Tl can be too wide as well as too narrow.", "With spin–orbit coupling a gap in r²SCAN+rVV10 is usually too narrow, so it needn't be nearer the real one than the gap without."], "structure": {"cell": {"a": 4.422, "b": 14.616, "c": 11.108}, "sites": [["Sr", "4c", 0, 0.2649, 0.25], ["La", "4a", 0, 0, 0], ["Au", "4c", 0, 0.5269, 0.25], ["Te", "8f", 0, 0.3476, 0.5652], ["Se", "4c", 0, 0.9178, 0.25]], "relaxed_in": "r²SCAN+rVV10", "starting_structure": "a calculated one from the Open Quantum Materials Database"}, "values": {"filled_shells": {"La 5d": {"electrons_per_atom": 2.0, "centre_eV": null, "lower_mark_eV": null, "upper_mark_eV": -0.9}, "La 4f": {"electrons_per_atom": 0.2, "centre_eV": -1.37, "lower_mark_eV": -3.9, "upper_mark_eV": -0.4}, "Au 5d": {"electrons_per_atom": 9.7, "centre_eV": -3.91, "lower_mark_eV": -4.8, "upper_mark_eV": -1.6}, "Te 5s": {"electrons_per_atom": 1.8, "centre_eV": -10.69, "lower_mark_eV": -11.1, "upper_mark_eV": -8.5}, "Te 5p": {"electrons_per_atom": 4.8, "centre_eV": -2.13, "lower_mark_eV": -4.4, "upper_mark_eV": -0.7}, "Se 4p": {"electrons_per_atom": 4.9, "centre_eV": -2.93, "lower_mark_eV": -5.0, "upper_mark_eV": -1.0}}, "shares_within_0.3_eV_of_the_valence_band_top_percent": {"Te 5p": 53, "Se 4p": 18, "Au 5d": 14, "La 4f": 6, "La 5d": 4, "Sr 4d": 1, "the rest": 4}, "shares_within_0.3_eV_of_the_conduction_band_bottom_percent": {"La 5d": 46, "Sr 4d": 13, "Te 5p": 8, "La 4f": 4, "Se 4p": 4, "Au 5d": 2, "Te 5s": 1, "the rest": 21}, "shares_of_the_highest_filled_state_percent": {"Te 5p": 54, "Se 4p": 23, "Au 5d": 15, "La 4f": 7, "the rest": 1}, "shares_of_the_lowest_empty_state_percent": {"La 5d": 34, "Te 5p": 11, "Te 5s": 6, "Se 4p": 4, "Sr 4d": 1, "Au 5d": 1, "the rest": 44}}, "ground_state": {"method": "r²SCAN+rVV10", "program": "our DFT code", "energy_above_hull_meV_per_atom": 73, "magnetic_order": "none"}, "notes_on_the_results": {"notes": ["Part of La 5d lies far down, among the s bands, which pull its lower mark down to −9.5 eV, and can pull its centre too, which comes out at −3.02 eV, so neither is given as a value."]}, "run_times": {"this_property": ["Our DFT code, r²SCAN+rVV10 single point with density of states, 2 runs (12 atoms, 108 k-points, 845-point k-mesh for the density of states): 44 to 52 s each on 16 vCPUs (AMD EPYC).", "Of these, the runs added for the analysis of the shells (methods run: r²SCAN+rVV10) used 12 vCPU-minutes.", "Of these, the runs added for the analysis of the band edges (methods run: r²SCAN+rVV10) used 14 vCPU-minutes.", "A calculation may also rest on runs that weren't added for it."]}}